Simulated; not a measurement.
{"formula": "BiB3O6", "space_group": "C2", "property": "electric field gradients and quadrupole couplings", "method": {"name": "r²SCAN", "program": "dft", "known_error": "In our tests on 74 crystals, 83 quadrupole couplings of various elements lay typically 10% from the measured ones, and within 25% four times in five, though small ones can be far off."}, "notes": ["The gradients are for atoms at rest. Vzz is the tensor's principal value of largest size. A coupling is the size of eQVzz/h, for the isotope's tabulated quadrupole moment Q (Stone, IAEA, INDC(NDS)-0833, 2021, and for Bi arXiv:2503.19488). A site's number counts its element's sites in the structure's order. The gradients are calculated with harder PAW data than usual, which can change the gradients at elements other than Bi by about a tenth.", "Spin–orbit coupling is left out, which can move the gradients at and beside Bi. In our tests it moved some heavy elements' by next to nothing, and Bi's in Bi₂Se₃ by over half.", "The remaining notes are on the crystal's structure and ground state.", "A real form can lie above another if it is made at high pressure or temperature. DFT can also misrank two forms, as r²SCAN puts rutile above anatase, and hcp Co above bcc.", "With spin–orbit coupling a gap in r²SCAN is usually too narrow, so it needn't be nearer the real one than the gap without."], "caution": "Some of these results are doubtful; see the notes after them.", "structure": {"cell": {"a": 7.09, "b": 5.079, "c": 6.546, "beta": 105.24}, "sites": [["Bi", "2a", 0, 0, 0], ["B", "2b", 0, 0.7148, 0.5], ["B", "4c", 0.2485, 0.5587, 0.3051], ["O", "4c", 0.0928, 0.8897, 0.6829], ["O", "4c", 0.1478, 0.5491, 0.4519], ["O", "4c", 0.2084, 0.7034, 0.1227]], "relaxed_in": "r²SCAN", "starting_structure": "a measured one from the Crystallography Open Database"}, "values": {"sites": {"Bi": {"Vzz_1e21_V_per_m2": -54.2, "asymmetry": 0.67, "Vzz_axis": "along b", "isotope": "209Bi", "quadrupole_coupling_size_MHz": 553, "highest_NQR_line_MHz": 88.7}, "B1": {"Vzz_1e21_V_per_m2": -0.56, "asymmetry": 0.71, "isotope": "11B", "quadrupole_coupling_size_MHz": 0.551, "highest_NQR_line_MHz": 0.298}, "B2": {"Vzz_1e21_V_per_m2": 2.9, "asymmetry": 0.23, "isotope": "11B", "quadrupole_coupling_size_MHz": 2.84, "highest_NQR_line_MHz": 1.43}, "O1": {"Vzz_1e21_V_per_m2": 7.47, "asymmetry": 0.8, "isotope": "17O", "quadrupole_coupling_size_MHz": 4.62, "highest_NQR_line_MHz": 1.26}, "O2": {"Vzz_1e21_V_per_m2": 9.62, "asymmetry": 0.24, "isotope": "17O", "quadrupole_coupling_size_MHz": 5.96, "highest_NQR_line_MHz": 1.77}, "O3": {"Vzz_1e21_V_per_m2": 7.07, "asymmetry": 0.24, "isotope": "17O", "quadrupole_coupling_size_MHz": 4.38, "highest_NQR_line_MHz": 1.3}}}, "ground_state": {"method": "r²SCAN", "program": "dft", "energy_above_hull_meV_per_atom": 12, "magnetic_order": "none"}, "notes_on_the_results": {"notes": ["By Löwdin's projections, Bi's p orbital along the axis of Vzz holds 0.61 electrons, and the two across it 0.45 each on average. These counts move charge from anions to cations, so they compare only between sites with like neighbours, and to about 0.03 electron. In our tests an imbalance of under 0.2 electron followed the gradient poorly.", "Where the asymmetry is near 1, Vzz's sign and axis say little.", "The remaining notes are on the crystal's structure and ground state.", "The crystal lies 12 meV per atom above another structure of this formula, one from the Materials Project in space group Pca2_1.", "Without spin–orbit coupling, a wide gap in r²SCAN of an oxide of Bi is typically within about 10% of the measured edge of absorption."]}, "run_times": {"this_property": ["r²SCAN single point with electric field gradients (10 atoms, 384 k-points, 800 eV cutoff): 41 s on 4 vCPUs (AMD EPYC).", "r²SCAN single point (10 atoms, 384 k-points): 28 s on 4 vCPUs (AMD EPYC).", "Together these used 4.6 vCPU-minutes."]}}